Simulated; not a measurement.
{"formula": "YAgP2S6", "space_group": "P-31c", "property": "spin–orbit splittings at the band edges", "method": {"name": "r²SCAN with spin–orbit coupling", "program": "dft", "known_error": "In our tests on 11 semiconductors with no atom heavier than tellurium, r²SCAN's split-off energies were typically 5% under the measured ones (in Carrier and Wei, arXiv:cond-mat/0403409), while its gaps are usually too narrow, and its spin splittings have had only one test against measurement (Sakano et al., arXiv:1205.3005)."}, "notes": ["The bands, and so the gap, were made self-consistent with spin–orbit coupling, with no atom moved.", "The crystal has an inversion, which with time reversal keeps every level twofold, so no band's spins are split.", "Coordinates of k are in the reciprocal axes of the conventional cell.", "The remaining notes are on the crystal's structure and ground state.", "r²SCAN+rVV10 puts Cu's and Ag's filled d levels too high, so such a compound's gap is typically 0.6 to 1.1 eV too narrow, and can close."], "values": {"r²SCAN_gap_without_the_coupling_eV": 2.43, "r²SCAN_gap_with_the_coupling_eV": 2.42, "valence_top_at": "near k = (0.23, 0.21, 0.21)", "conduction_bottom_at": "near k = (0.67, −0.33, 0.17)", "valence_spin_splitting_meV": 0, "valence_spin_splitting_coefficient_α_eV_Å": 0, "conduction_spin_splitting_meV": 0, "conduction_spin_splitting_coefficient_α_eV_Å": 0}, "structure": {"cell": {"a": 6.312, "c": 13.005}, "sites": [["Ag", "2c", "1/3", "2/3", 0.25], ["Y", "2a", 0, 0, 0.25], ["P", "4f", "1/3", "2/3", 0.664], ["S", "12i", 0.0289, 0.3555, 0.6193]], "relaxed_in": "r²SCAN+rVV10", "starting_structure": "a guess, made by putting other elements into another crystal's structure, and relaxing or resizing it with learned potentials"}, "ground_state": {"method": "r²SCAN+rVV10", "program": "dft", "energy_above_hull_meV_per_atom": 3, "magnetic_order": "none"}, "notes_on_the_results": {"notes": ["Without the coupling, neither edge is a threefold level that lies clear of the other bands, so no split-off energy is given."]}, "run_times": {"this_property": ["r²SCAN single point, 2 runs (20 atoms): 8 s (32 k-points) and 15 s (108 k-points) on 4 vCPUs (AMD EPYC).", "r²SCAN single point with band energies, 2 runs (20 atoms, 32 k-points): 9 s (bands at 32 k-points) and 9 s (bands at 29 k-points) on 16 vCPUs (AMD EPYC).", "r²SCAN single point with band energies (20 atoms, 32 k-points, bands at 11 k-points): 14 s on 4 vCPUs (AMD EPYC).", "r²SCAN+SOC single point with band energies (20 atoms, 32 k-points, with a search for the band edges over many further k-points): 13 s on 16 vCPUs (AMD EPYC).", "Together these used 11 vCPU-minutes."]}}